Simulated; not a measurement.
{"formula": "ZnV2O6", "space_group": "Pbcn", "property": "point defect", "of": {"defect": "Zn on V's site"}, "method": {"name": "r²SCAN supercell at one k-point, searched from several starting structures in PBEsol, corrected for its size, and set against HSE06's band edges", "program": "VASP 6.6.1, with our DFT code for the band edges and the permittivity, and pydefect 0.10.1 for the correction", "known_error": "This sort of defect wasn't checked systematically, but donors' levels deeper than 0.1 eV were 0.4 eV from measured ones on average, and anion vacancies' 0.6 eV; formation energies were 0.5 eV off for Schottky and Frenkel pairs, nearly all in halides, and a like calculation of neutral oxygen vacancies was 0.8 eV off."}, "notes": ["Charges from +3 to −3 were calculated, in a supercell of 144 atoms whose images lie 11.1 Å apart. There, at one mean-value k-point, away from Γ, VASP relaxed 29 defect structures with PBEsol, and then, with r²SCAN, the best at each charge that the defect held. A relaxation stops, often at its first step in the second functional, once it is predicted to gain under 4 meV more in the first or 8 meV in the second, and that gain is counted. One that runs out of steps may have up to 50 meV left. The size correction (after Kumagai and Oba) uses a static permittivity of 22 to 34 by axis.", "Each charge's spin was chosen at a k-point that splits degenerate levels, and in PBEsol unless another came close there, so a higher one may be the true one. Only the nearest neighbours are listed, so longer bonds may be left out.", "The remaining notes are on the crystal's structure and ground state.", "In our tests on thirteen oxides of pentavalent V, the gap in r²SCAN was from 13% narrower than the measured one to 30% wider, and more often wider."], "caution": "Some of these results are doubtful; see the notes after them.", "structure": {"cell": {"a": 13.515, "b": 5.589, "c": 4.778}, "sites": [["Zn", "4c", 0, 0.188, 0.25], ["V", "8d", 0.1627, 0.3158, 0.7464], ["O", "8d", 0.0837, 0.1247, 0.5988], ["O", "8d", 0.0984, 0.3997, 0.0516], ["O", "8d", 0.2467, 0.3644, 0.4046]], "relaxed_in": "r²SCAN", "starting_structure": "a calculated one from the Materials Cloud three-dimensional crystals database, as copied in the data set Massive Atomic Diversity"}, "values": {"stable_charges": null, "transition_levels": null, "formation_energy_with_fermi_level_at_valence_band_top_eV": null, "formation_energy_with_fermi_level_in_mid_gap_eV": null}, "ground_state": {"method": "r²SCAN", "program": "our DFT code", "energy_above_hull_meV_per_atom": 11, "magnetic_order": "none"}, "notes_on_the_results": {"notes": ["The band edges are HSE06's, by our DFT code, 3.5 eV apart. Aligned by the mean electrostatic potential, HSE06's valence-band top lies 0.64 eV below r²SCAN's, and its conduction-band bottom 0.45 eV above r²SCAN's, whose gap is 2.41 eV with the supercell's settings. Unless it is said below, a deep level stays put while those edges move, so its depth changes by that edge's shift.", "The defect's levels aren't settled, since at a charge of +1 a run didn't finish or didn't settle.", "The study goes on without counting those runs of the defect, so none of the numbers below is settled. As the Fermi level rises through the gap, the defect's charge goes from +2 to 0, then −2, then −3. (+2/0) lies 0.94 eV above the valence-band top and 2.57 eV below the conduction-band bottom. It takes more than one electron at once (negative U), and there the charge +1 lies 0.52 eV higher. (0/−2) lies 1.45 eV above the valence-band top and 2.05 eV below the conduction-band bottom. It takes more than one electron at once (negative U), and there the charge −1 lies 0.23 eV higher. (−2/−3) lies 2.13 eV above the valence-band top and 1.37 eV below the conduction-band bottom.", "At a charge of −3, it has 5 O at 1.87 to 2.18 Å, where V had 5 O at 1.67 to 2.04 Å. At a charge of −2, with one unpaired electron and 81% of the atoms' spin on one O, it has 6 O at 1.95 to 2.25 Å, where V had 6 O at 1.67 to 2.25 Å. At a charge of 0, with one unpaired electron and 87% of the atoms' spin on two O, it has 6 O at 1.90 to 2.24 Å, where V had 5 O at 1.67 to 2.04 Å, and lies 0.6 Å off the site, and one O atom has moved 1.0 Å off its site, and two O have formed a bond of 1.37 Å. At a charge of +2, with three unpaired electrons and 70% of the atoms' spin on three O, it has 5 O at 1.86 to 2.11 Å, where V had 5 O at 1.67 to 2.04 Å (of which 1 O is now 2.55 Å away), and lies 0.9 Å off the site, and one O atom has moved 1.4 Å off its site, and two O have formed a bond of 1.24 Å.", "Formation energy, not settled: 4.29 eV with the Fermi level in mid-gap (3.02 eV at the valence-band top and −0.59 eV at the conduction-band bottom), under the conditions of growth that favour the defect most, with chemical potentials, counted from the elements at 0 K, of −2.57 eV for Zn and −5.92 eV for V, in equilibrium with O₂ gas at 1000 K and 1 bar, solid Zn₂V₂O₇ from the Materials Project and solid V₂O₅ from our own calculations. Under the conditions that favour it least, it costs 0.46 eV more. Where the energy is below zero, the defect would form until it had moved the Fermi level. These energies put the crystal 11 meV per atom above its competing phases of other formulas, which is within the functional's error, so it is taken as level with them, which narrows the chemical potentials' range or fixes them.", "At a charge of 0 the defect can capture an electron from the conduction-band bottom, which frees 1.83 eV. Its luminescence isn't settled, since with the atoms held the charge of −1 didn't stay on the defect, so these numbers are only for information. The atoms then move, by 7.8 amu^½ Å in mass-weighted distance, and give 1.50 eV to phonons, so the emission peaks at 0.33 eV. Of that relaxation, 0.06 eV is the correction for the cell's size, mostly for the ions' polarisation beyond it. The motion and its forces are only those within the cell. By the forces that set off that motion, the phonons' mean energy is 15 meV, and so the Huang–Rhys factor is 101. That makes the band 0.35 eV wide at half its height in the cold, and 0.66 eV at 300 K. The two states' parabolas cross 0.02 eV up, which is the classical barrier to capture without light. Any error in HSE06's gap passes into these energies. This capture is at the level (0/−1), 1.68 eV above the valence-band top and 1.83 eV below the conduction-band bottom. That isn't among the levels above, since the state at a charge of −1 misses being stable by 0.23 eV where it comes nearest. In that state, with two unpaired electrons and 36% of the atoms' spin on one O, it has 6 O at 1.95 to 2.17 Å, where V had 6 O at 1.67 to 2.25 Å.", "At a charge of +1 at least one starting structure didn't settle, or rearranged the whole cell, and is left out.", "The remaining notes are on the crystal's structure and ground state.", "Another structure of this formula, one from the Materials Project in space group C2/m, lies 6 meV per atom below the crystal."]}, "run_times": {"this_property": ["Our DFT code, r²SCAN single point (36 atoms, 24 k-points): 17 s on 4 vCPUs (AMD EPYC).", "Our DFT code, HSE06 single point with band energies (36 atoms, 24 k-points, bands at 6 k-points): 4.4 min on 16 vCPUs (AMD EPYC).", "Our DFT code, r²SCAN single point with band energies (36 atoms, 64 k-points, bands at 4 k-points): 8 s on 16 vCPUs (AMD EPYC).", "Our DFT code, r²SCAN DFPT Γ-point phonons, permittivity and Born charges with their ground state (36 atoms, 40 k-points, further k-points of its own for the field's response): 1.8 min on 16 vCPUs (AMD EPYC).", "pydefect, finite-size charge corrections, 34 runs: 2 to 4 s each on 4 vCPUs, summing to 94 s.", "Its runs, timed or not, include those on the perfect crystal, and any on an element, but not those behind its hull of competing phases."]}}